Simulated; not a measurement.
{"formula": "Li3PO4", "space_group": "Pmn2_1", "property": "vacancy", "of": {"defect": "P vacancy", "charge": 0}, "method": {"name": "r²SCAN supercell, relaxed in a fixed cell", "program": "dft", "known_error": "In 25 pure metals the vacancy's energy was 0.3 eV from the measured one on average and up to 1.1 eV off, and five vacancies other than O's in compounds with a gap were 0.2 to 1.1 eV too low; no alloy or metallic compound was checked, and of magnetic compounds only two oxides, whose O vacancies were 0.3 and 0.9 eV too high."}, "notes": ["It is in a supercell of 128 atoms that repeats every 11.4 Å.", "In the compound the chemical potential of P is at most its element's, and wherever it is lower, the vacancy costs less by as much.", "Only the neutral defect was calculated, though in a crystal with a gap a charged one may cost less.", "The remaining notes are on the crystal's structure and ground state.", "The gap in r²SCAN is typically 20 to 30% too narrow, by our tests."], "structure": {"cell": {"a": 6.086, "b": 5.213, "c": 4.83}, "sites": [["Li", "2a", 0, 0.1581, 0], ["Li", "4b", 0.2473, 0.3272, 0.5009], ["P", "2a", 0, 0.8254, 0.509], ["O", "2a", 0, 0.1065, 0.4072], ["O", "2a", 0, 0.8198, 0.8285], ["O", "4b", 0.2082, 0.6865, 0.4026]], "relaxed_in": "r²SCAN", "starting_structure": "a measured one from the Crystallography Open Database"}, "values": {"formation_energy_with_its_atom_put_in_its_element_eV": 14.12, "the_same_with_no_atom_moved_eV": 18.09, "element_as": "black P (space group Cmce; measured enthalpies usually start from red P or else from white P, which lies higher)", "change_of_net_moment_muB": 1.0}, "ground_state": {"method": "r²SCAN", "program": "dft", "energy_above_hull_meV_per_atom": 0, "magnetic_order": "none"}, "notes_on_the_results": {"notes": ["Relaxing moves the nearest atoms: 4 O by between 1.18 Å inwards and 0.39 Å outwards. The distances that shorten by 0.4 Å or more, to under 3.6 Å, are 2 Li–Li from 3.00 to 2.47 Å, 1 Li–O from 2.90 to 1.93 Å, 2 O–O from 2.52 to 1.43 Å, 2 Li–O from 3.43 to 2.79 Å, 1 Li–O from 3.43 to 2.94 Å, 2 Li–O from 4.36 to 3.01 Å and 4 more, which may include new bonds. One further Li atom moves by 0.8 Å.", "The crystal's gap in r²SCAN is 6.83 eV, and the vacancy leaves 3.0 electrons in it, about 0.5 eV above the valence band (from 0.3 to 0.7 eV in this cell), and 2.0 electrons in it, about 1.6 eV above the valence band, and 1.0 empty states in it, about 3.1 eV above the valence band, and 2.0 empty states in it, about 5.7 eV above the valence band. Further filled levels lie up to about 0.2 eV above the valence band.", "A learned potential (PET-OMat) gave DFT its first guess. It also pushed the atoms around this vacancy to look for other minima, and the lowest that it reached in that way led DFT to the form that counts. Such a search can miss a still lower one. Nine further starting structures for DFT had a new bond or two between the vacancy's anions, or one anion moved into the empty site. Those gave no clearly lower form. Also relaxed: the same site from the undistorted crystal, 0.09 eV higher (its largest move is O's 1.38 Å, its shortest new contact is O–O at 1.43 Å and its highest filled level lies about 1.6 eV above the valence band); the same site from a starting structure with bonded anions, 0.22 eV higher (its largest move is O's 0.83 Å, its shortest new contact is O–O at 1.33 Å and its highest filled level lies about 2.4 eV above the valence band); the same site from a starting structure with bonded anions, 0.46 eV higher (its largest move is O's 1.07 Å, its shortest new contact is O–O at 1.39 Å and its highest filled level lies about 2.4 eV above the valence band); the same site from a starting structure with bonded anions, 0.75 eV higher."]}, "run_times": {"this_property": ["The learned potential PET-OMat, relaxations of a supercell with a vacancy (127 atoms, 1 defect position): 2.3 min on 16 vCPUs (Intel Xeon).", "r²SCAN relaxation in a fixed cell, 23 runs (4 k-points): from 22 s (128 atoms, 6 steps) to 5.1 min (127 atoms, spin-polarised, 25 steps) on 16 vCPUs (Intel Xeon), summing to 27 min.", "r²SCAN single point, 25 runs (127 atoms, spin-polarised): from 26 s (4 k-points) to 1.8 min (16 k-points) on 16 vCPUs (Intel Xeon), summing to 21 min.", "r²SCAN single point, 2 runs (16 atoms): 6 s (32 k-points) and 11 s (128 k-points) on 4 vCPUs (Intel Xeon).", "Together these used 14 vCPU-hours.", "Its runs, timed or not, include those on the perfect crystal, but not any shared ones behind its element's energy."]}}